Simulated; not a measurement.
{"formula": "Bi4Si3O12", "space_group": "I-43d", "property": "phonon spectrum", "method": {"name": "harmonic phonons by finite displacements in r²SCAN", "program": "The DFT code for the forces and phonopy 4.13 for the interpolation, with our own scripts for the force constants and sums", "known_error": "In our tests of r²SCAN on insulators without moments, the highest optical frequency at Γ, without any longitudinal shift, was typically 1.3% from the measured one (91 crystals) and the entropy at 298 K 1.2% (62), with nine in ten within about 6 and 4%, but one soft polar mode was 30% too low."}, "notes": ["The force constants are from frozen waves at 3 distinct wavevectors, on a superlattice that is at least 17 Å across.", "The LO–TO splitting is from Born charges and ε∞ found by perturbation theory with r²SCAN.", "The optical frequencies at Γ are without the shift of the longitudinal modes.", "The sums over the modes are given whether or not the crystal survives to each temperature, and leave out anharmonicity and thermal expansion.", "An instability between the calculated wavevectors could be missed, as could a weak one to a uniform strain.", "The Debye temperature is that of a Debye spectrum with the same mean frequency, and can lie far from the usual one, which rests on the sound waves.", "The dispersion's lines are in the reciprocal axes of the conventional cell, and run from Γ up to the wave that doubles the primitive cell. A point with * is interpolated, which is least sure for the lowest branches, and can make a real mode imaginary. At ζ = 0 the longitudinal modes have their shift for that direction. Only the lowest and the highest modes are listed, and … stands for the rest.", "The vibrations are calculated without spin–orbit coupling, which can shift them with such heavy atoms.", "The remaining notes are on the crystal's structure and ground state.", "With spin–orbit coupling a gap in r²SCAN is usually too narrow, so it needn't be nearer the real one than the gap without."], "caution": "The crystal's structure or ground state is in some doubt; see the notes after the results.", "values": {"has_imaginary_modes": false, "highest_frequency_cm-1": 994, "optical_frequencies_at_gamma_cm-1": [54, 54, 54, 66, 66, 66, 82, 91, 91, 91, 96, 100, 100, 107, 107, 107, 107, 107, 107, 128, 128, 128, 134, 134, 150, 150, 152, 152, 152, 168, 168, 168, 170, 170, 170, 197, 197, 197, 200, 206, 206, 206, 237, 237, 237, 263, 263, 263, 275, 275, 275, 306, 308, 308, 312, 312, 312, 327, 332, 332, 355, 355, 355, 391, 420, 420, 420, 433, 433, 477, 477, 477, 480, 488, 488, 502, 502, 502, 508, 508, 508, 531, 531, 531, 547, 547, 547, 872, 872, 872, 876, 876, 884, 884, 884, 885, 886, 886, 886, 888, 888, 888, 897, 897, 932, 932, 932, 942, 942, 942, 984], "highest_longitudinal_frequency_at_gamma_cm-1": 994, "frequencies_at_zone_boundary_cm-1": {"N": [48, 48, 55, 55, 61, 61, 65, 65, 67, 67, 76, 76, 83, 83, 98, 98, 101, 101, 112, 112, 115, 115, 124, 124, 131, 131, 145, 145, 149, 149, 158, 158, 163, 163, 178, 178, 179, 179, 205, 205, 211, 211, 214, 214, 235, 235, 246, 246, 256, 256, 267, 267, 271, 271, 300, 300, 311, 311, 314, 314, 322, 322, 343, 343, 361, 361, 407, 407, 421, 421, 432, 432, 480, 480, 481, 481, 489, 489, 507, 507, 510, 510, 522, 522, 531, 531, 534, 534, 544, 544, 873, 873, 876, 876, 878, 878, 885, 885, 886, 886, 890, 890, 891, 891, 896, 896, 914, 914, 935, 935, 964, 964, 981, 981], "H": [51, 51, 51, 51, 62, 62, 62, 62, 62, 62, 80, 80, 96, 96, 96, 96, 96, 96, 126, 126, 126, 126, 126, 126, 139, 139, 139, 139, 143, 143, 143, 143, 143, 143, 192, 192, 204, 204, 204, 204, 204, 204, 206, 206, 206, 206, 250, 250, 250, 250, 250, 250, 301, 301, 307, 307, 307, 307, 307, 307, 341, 341, 341, 341, 341, 341, 428, 428, 428, 428, 428, 428, 483, 483, 483, 483, 483, 483, 500, 500, 500, 500, 523, 523, 523, 523, 523, 523, 561, 561, 876, 876, 876, 876, 876, 876, 888, 888, 888, 888, 890, 890, 890, 890, 890, 890, 898, 898, 965, 965, 965, 965, 965, 965]}, "dispersion_cm-1": {"(ζ, 0, 0)": {"ζ = 0": [0, 0, 0, 54, 54, 54, 66, 66, 69, 82, 91, 91, 91, 96, 100, 100, 107, 107, 107, 107, 107, 107, 128, 128, 128, 134, 134, 150, 150, 152, 152, "…", 932, 932, 932, 941, 942, 942, 984, 994], "ζ = 1/2*": [37, 37, 57, 59, 59, 60, 62, 62, 67, 68, 78, 78, 84, 94, 97, 99, 99, 107, 109, 115, 115, "…", 942, 949, 957, 957, 980, 986], "ζ = 1": [51, 51, 51, 51, 62, 62, 62, 62, 62, 62, 80, 80, 96, 96, 96, 96, 96, 96, 126, 126, 126, 126, 126, 126, 139, 139, 139, 139, 143, 143, 143, 143, 143, 143, 192, 192, 204, 204, 204, 204, 204, 204, 206, 206, 206, 206, 250, 250, 250, 250, 250, 250, 301, 301, 307, 307, 307, 307, 307, 307, 341, 341, 341, 341, 341, 341, 428, 428, 428, 428, 428, 428, "…", 876, 876, 876, 876, 876, 876, 888, 888, 888, 888, 890, 890, 890, 890, 890, 890, 898, 898, 965, 965, 965, 965, 965, 965]}, "(ζ, ζ, 0)": {"ζ = 0": [0, 0, 0, 54, 54, 54, 66, 66, 69, 82, 91, 91, 91, 96, 100, 100, 107, 107, 107, 107, 107, 107, 128, 128, 128, 134, 134, 150, 150, 152, 152, "…", 932, 932, 932, 941, 942, 942, 984, 994], "ζ = 1/4*": [31, 31, 44, 56, 57, 59, 64, 65, 67, 76, 81, 84, 85, 91, 99, "…", 940, 955, 957, 983, 989], "ζ = 1/2": [48, 48, 55, 55, 61, 61, 65, 65, 67, 67, 76, 76, 83, 83, 98, 98, 101, 101, 112, 112, 115, 115, 124, 124, 131, 131, 145, 145, 149, 149, "…", 896, 896, 914, 914, 935, 935, 964, 964, 981, 981]}, "(ζ, ζ, ζ)": {"ζ = 0": [0, 0, 0, 54, 54, 54, 66, 66, 69, 82, 91, 91, 91, 96, 100, 100, 107, 107, 107, 107, 107, 107, 128, 128, 128, 134, 134, 150, 150, 152, 152, "…", 932, 932, 932, 941, 942, 942, 984, 994], "ζ = 1/2*": [38, 38, 59, 59, 60, 60, 60, 60, 78, 78, 78, 78, 87, 87, 87, 87, 98, 98, 113, 113, 119, 119, 124, 124, 124, 124, 147, 147, 147, 147, 160, 160, 167, 167, 176, 176, 176, 176, 208, 208, 208, 208, 228, 228, "…", 891, 891, 891, 891, 892, 892, 895, 895, 922, 922, 922, 922, 974, 974, 974, 974], "ζ = 1": [51, 51, 51, 51, 62, 62, 62, 62, 62, 62, 80, 80, 96, 96, 96, 96, 96, 96, 126, 126, 126, 126, 126, 126, 139, 139, 139, 139, 143, 143, 143, 143, 143, 143, 192, 192, 204, 204, 204, 204, 204, 204, 206, 206, 206, 206, 250, 250, 250, 250, 250, 250, 301, 301, 307, 307, 307, 307, 307, 307, 341, 341, 341, 341, 341, 341, 428, 428, 428, 428, 428, 428, "…", 876, 876, 876, 876, 876, 876, 888, 888, 888, 888, 890, 890, 890, 890, 890, 890, 898, 898, 965, 965, 965, 965, 965, 965]}}, "density_of_states": {"bin_width_cm-1": 50, "percent_of_modes": [2, 12, 12, 8, 8, 6, 8, 2, 5, 6, 10, 0, 0, 0, 0, 0, 0, 14, 3, 4]}, "mean_frequency_cm-1": 398, "mean_frequency_by_element_cm-1": {"Bi": 110, "Si": 580, "O": 449}, "debye_temperature_of_the_mean_frequency_K": 764, "widest_gap_cm-1": 311, "branch_groups": [{"branches": 66, "range_cm-1": [0, 382], "kinetic_energy_percent": {"O": 56, "Bi": 36}}, {"branches": 6, "range_cm-1": [391, 440], "kinetic_energy_percent": {"O": 95}}, {"branches": 18, "range_cm-1": [477, 561], "kinetic_energy_percent": {"O": 70, "Si": 29}}, {"branches": 24, "range_cm-1": [872, 994], "kinetic_energy_percent": {"O": 71, "Si": 29}}], "zero_point_energy_meV_per_atom": 74.0, "vibrational_free_energy_meV_per_atom": {"50 K": 74, "100 K": 71, "200 K": 60, "298 K": 41, "600 K": -50, "1000 K": -225}, "vibrational_entropy_J_per_K_mol_atoms": {"50 K": 2.3, "100 K": 6.8, "200 K": 14.9, "298 K": 21.5, "600 K": 35.8, "1000 K": 47.7}, "isochoric_heat_capacity_J_per_K_mol_atoms": {"50 K": 4.2, "100 K": 8.9, "200 K": 14.7, "298 K": 18.1, "600 K": 22.4, "1000 K": 23.9}, "isochoric_specific_heat_at_298_K_J_per_g_K": 0.308, "mean_on_site_force_constant_N_per_m": {"Bi": 222, "Si": 697, "O": 264}, "rms_displacement_along_one_axis_at_298_K_Å": {"Bi": 0.078, "Si": 0.07, "O": 0.104}, "rms_displacement_along_one_axis_at_0_K_Å": {"Bi": 0.031, "Si": 0.041, "O": 0.062}}, "measured": ["The measured heat capacity is 18.67 J/(K·mol of atoms), at 298 K (Shen et al., Chinese Physics Letters, 2012).", "A measured heat capacity is at constant pressure, and so tends to lie above one at constant volume. It also includes any share of the spins and of the conduction electrons.", "Measured: heat capacity 354.7 J/(mol K) (single crystal, 298 K).", "Measured: heat capacity 354.7 J/(mol K), or 18.67 J/(K·mol of atoms) (single crystal, 298 K)."], "structure": {"cell": {"a": 10.311}, "sites": [["Bi", "16c", 0.0839, 0.0839, 0.0839], ["Si", "12a", 0.375, 0, 0.25], ["O", "48e", 0.038, 0.1179, 0.6903]], "relaxed_in": "r²SCAN", "starting_structure": "a measured one from the Crystallography Open Database"}, "ground_state": {"method": "r²SCAN", "program": "dft", "energy_above_hull_meV_per_atom": 0, "magnetic_order": "none"}, "notes_on_the_results": {"notes": ["The zone's boundary is listed only where a wave doubles the cell. The softest mode there has 86% of its kinetic energy on Bi and 11% on O. Bi moves furthest.", "The remaining notes are on the crystal's structure and ground state.", "The ground state's band edges weren't searched for again with spin–orbit coupling, so its gap with that may be too wide.", "Without spin–orbit coupling, a wide gap in r²SCAN of an oxide of Bi is typically within about 10% of the measured edge of absorption."]}, "run_times": {"this_property": ["r²SCAN single point (38 atoms, 32 k-points): 18 s on 4 vCPUs (AMD EPYC).", "r²SCAN single point, 44 runs: from 16 s (38 atoms, 32 k-points) to 1.8 min (76 atoms, 16 k-points) on 16 vCPUs, summing to 43 min.", "r²SCAN DFPT permittivity and Born charges with their ground state (38 atoms, 3×3×3 k-mesh): 4.2 min on 4 vCPUs (Intel Xeon 6975P-C).", "phonopy, phonon spectrum and thermal properties from given force constants (38 atoms): 5 s on 4 vCPUs (AMD EPYC).", "phonopy, phonon density of states from given force constants (38 atoms): 3 s on 4 vCPUs (AMD EPYC).", "phonopy, phonon dispersion from given force constants (38 atoms): 3 s on 4 vCPUs (AMD EPYC).", "Together these used 12 vCPU-hours."]}}